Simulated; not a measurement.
{"film": "hydrogenated amorphous silicon, with 10% H", "gas": "N₂", "method": "Plane-wave PAW DFT in VASP 6.6.1, at Γ, in fixed periodic cells with one neutral molecule or atom of the gas. The learned potential PET-MAD-S 1.6, with D3, proposed the sites and paths, and chose the optimiser's steps. Any structure here was then relaxed on r²SCAN+rVV10's own forces, with a cutoff of 400 eV and VASP's standard PAW datasets for most non-metals. Those settings also gave the vibrations, and leave multiple bonds such as N₂'s about 1% too long. Energies are single points at those structures, with more accurate datasets and a cutoff of 600 eV, in r²SCAN+rVV10, rev-vdW-DF2, PBE0-D3(BJ) and r²SCAN. The last lacks long-range dispersion, and any of them may prefer another site or path than the first's. Spin is assumed to be absent. Energies have no zero-point or thermal term, unless they say so.", "cells": "The film is modelled by 6 periodic cells, with no surface, which were chosen from 20 for a low energy, a wide gap and few dangling bonds. First learned NEP potentials quenched them from the melt at a median of about 20 K/ps and a chosen density, with springs against gas molecules, and the learned PET-MAD-S 1.6 annealed those. r²SCAN, in an earlier build of our DFT code, then aged each by keeping whichever of over 100 local disturbances lowered it, and r²SCAN+rVV10 relaxed it to zero stress. This case tried 5 of them, with their atoms relaxed again in VASP.", "check_against_measurements": "This case has no verdict of its own. r²SCAN+rVV10's medians, with zero-point energy, were compared with measurements by marks that were set beforehand. Plain, melt-quenched amorphous SiO₂ passes, against silica glass. For He, Ne, H₂, O₂, Ar and N₂ the barriers to diffusion are off by 0.11 eV (14%) on average, and the permeabilities, at 200 to 1,000 °C, by a factor of 5. With Kr too, the permeabilities' activation energies are off by 0.16 eV (19%). Ar's barriers are too high, and O₂'s and N₂'s too low. SiO₂ of ordinary density that was built by bond switching is too open: its permeabilities are about 30 times too high, and their activation energies just miss their mark of 25%. A looser set of four barriers to diffusion, whose real films may differ from these cells, is off by 44%, and misses its mark of 35%. He's in amorphous ZrSiO₄ is within 1%, and water's is too low by under 10% in SiO₂ and by about a quarter in porous SiCOH, but H₂'s in hydrogenated carbon is six times too high. Against membranes that probably have pores or defects, with no mark, the activation energies of He and H₂ in SiC:H are six to eight times too high, and in the most methylated SiCOH, He's is about 20% too high and CO₂'s a third of the measured one. So a deposited film may pass a gas far more easily than these cells do.", "known_errors": "These are of the barrier to permeation in r²SCAN+rVV10, with percentages of the values' mean size. A case's cells scatter by 0.42 eV (37%) on average, as a standard deviation, so a median of five is itself rough. In cells of 22 films, nearly all of light elements, eight k-points or single points in a second code (our DFT code) each moved it by under 0.01 eV (under 1%) on average. Relaxing at the final settings moved it by 0.02 eV (1%), mostly through one cell that fell by a fifth. In the learned potential, eight copies of the cell with one molecule lowered it by 0.04 eV (3%) on average, and by up to 0.12 eV, in the 20 that converged. A harder search from another seed gave the same value, to 0.03 eV, in 24 of 28 cells, a lower one in two, a higher one in one, and no path in one. ", "film_alone": {"atoms_in_a_cell": {"H": 12, "Si": 108}, "density_g_per_cm3": 2.16, "median_gap_at_Γ_eV": {"r²SCAN+rVV10": 1.17, "rev-vdW-DF2": 1.01, "PBE0-D3(BJ)": 2.23, "r²SCAN": 1.18}}, "definitions": "A cell's path is the lowest that was found on which the gas can go on without end, in any one direction, through the periodic film. A window is a narrow place between two voids, and a top is a maximum of the energy along a path. The barrier to permeation is the highest top's energy minus the free gas's, and is negative where the whole path lies below that. The barrier to diffusion is that top's energy minus the cell's lowest site's, for a gas that has come to equilibrium among the sites. The gas has to stay whole, with no new covalent bond, though it may bind to a metal's ion, and H₂O, NH₃, HF and H₂ to any cation. Nothing here includes pinholes, cracks, grain boundaries, pores wider than a cell or transport after a reaction, any of which can carry far more in a real film. The potential searched the windows, dropping any hop in which the gas reacts, and it alone shows that a path joins up. DFT converged those of its tops that could be the highest, and their rivals, and then relaxed to both sides of the highest. A ring is a loop of the film's bonds at that top. The gas is followed in straight lines from the top to the minima on both sides, and may cross the smallest ring well before or after the top, which counts only if that ring is still whole. A larger ring is also named if one was found around the gas at the top. A top's lowest vibration is taken for the one along the path, and is left out. The gas's vibrations are harmonic, with the film held. One whose force constant is negative or under 0.05 eV/Å² is listed as soft, and is raised to that wherever it's used. The film's strain energy is that of its atoms as they stand, with the gas taken away, minus the relaxed film's. Two of the film's atoms count as bonded up to 0.33 Å beyond their covalent radii's sum, but not a metal to a metal, Si or Ge, nor two cations that only share an edge. A bond is listed as broken or made only if their distance also changes by more than 0.5 Å.", "cells_with_a_value": 3, "doubts": ["Some of these results are doubtful; see the notes after them."], "median_barrier_to_permeation_eV": {"r²SCAN+rVV10": 2.55, "rev-vdW-DF2": 2.38, "PBE0-D3(BJ)": 2.43, "r²SCAN": 2.81}, "methods_with_dispersion_agree_on_that": {"on_the_sign": true, "spread_eV": 0.17, "as_a_percent_of_r²SCAN+rVV10's": 7}, "median_barrier_to_diffusion_eV": {"r²SCAN+rVV10": 2.12, "rev-vdW-DF2": 2.02, "PBE0-D3(BJ)": 2.07, "r²SCAN": 2.1}, "r²SCAN+rVV10's_medians_with_the_gas's_zero-point_energy_eV": {"permeation": 2.6, "diffusion": 2.13}, "rough_permeability": {"about": "By transition-state theory at each cell's highest top alone: (kT/h) × (q_top/q_gas) × exp(−E/kT) × L²/(3V) ÷ RT. E is the barrier to permeation with no zero-point energy, L the path's repeat and V the cell's volume. q_top is the partition function of the gas's vibrations there, less the lowest, and q_gas the free ideal gas's in a unit volume, both from the bottoms of their wells. Every method takes r²SCAN+rVV10's vibrations. For a dilute gas, the flux through a film is this times the difference in pressure, divided by the thickness. It leaves out other paths and tops, tunnelling, the film's own motion and any change in the film on heating. It's therefore uncertain by a power of ten at best, and by many where the barrier is high, the film is cold or the cells differ.", "median_log10_of_mol_per_m_s_Pa": {"25 °C": {"r²SCAN+rVV10": -59.5, "rev-vdW-DF2": -56.5, "PBE0-D3(BJ)": -57.4, "r²SCAN": -63.8}, "200 °C": {"r²SCAN+rVV10": -43.2, "rev-vdW-DF2": -41.3, "PBE0-D3(BJ)": -41.9, "r²SCAN": -46.0}, "400 °C": {"r²SCAN+rVV10": -35.0, "rev-vdW-DF2": -33.6, "PBE0-D3(BJ)": -34.0, "r²SCAN": -36.9}}, "r²SCAN+rVV10's_in_each_cell": {"25 °C": [-59.5, -80.0, -45.3], "200 °C": [-43.2, -56.1, -34.1], "400 °C": [-35.0, -44.0, -28.4]}}, "by_cell": {"cell 2": {"search": "The potential tried 71 windows and relaxed 26 hops among 33 sites, in 20,822 force calls. The path repeats after 13.0 Å. DFT was run at 2 of its 4 tops, and at 0 of rival paths. It found a dip beside the highest, and so searched on beyond that.", "highest_top": {"energy_above_the_free_gas_eV": {"r²SCAN+rVV10": 2.55, "rev-vdW-DF2": 2.38, "PBE0-D3(BJ)": 2.43, "r²SCAN": 2.81}, "r²SCAN+rVV10": {"it_is": "a converged saddle", "zero-point_energy_above_the_free_gas's_eV": 0.05, "gas's_wavenumbers_per_cm": [170, 250, 300, 320, 2230], "gas's_bonds_Å": [1.131], "nearest_contacts_Å": "N···H 2.22, N···Si 2.53, N···H 2.54, N···Si 2.64, N···Si 2.75, N···Si 2.78", "gas's_Bader_charge": -0.3, "from_its_centre_to_the_untouched_film's_nearest_atom_Å": 1.28, "film's_largest_move_Å": "H 0.97", "film's_strain_energy_eV": 0.97, "film's_bonds_changed": "none", "gas's_atoms_from_its_centre_Å": "N -0.14 -0.02 -0.55; N 0.14 0.02 0.55", "film's_atoms_within_4_Å_of_that_centre": "H 0.95 -2.01 0.18; Si -0.17 2.53 0.62; Si -0.38 -2.56 0.51; H 1.87 -0.52 -2.01; Si 2.09 1.90 -0.08; Si -1.73 2.16 -1.07; Si -1.99 -2.03 -1.19; Si 2.08 0.93 -2.23; Si -3.08 0.12 -0.89; Si -1.13 -1.81 2.67; H -1.16 2.18 -2.45; H 0.99 1.43 -3.13; Si -1.95 2.16 2.25; H 1.72 -2.82 -1.77; H -1.15 0.60 -3.55; Si 3.70 0.50 0.90"}}, "barrier_to_diffusion_eV": {"r²SCAN+rVV10": 2.12, "rev-vdW-DF2": 2.02, "PBE0-D3(BJ)": 2.07, "r²SCAN": 2.1}, "the_step_across_that_top_in_r²SCAN+rVV10": {"gas's_move_Å": 2.3, "film's_largest_move_Å": 0.7, "smallest_ring_found_that_the_gas_passes_through": "Si₁₁", "top_above_the_minima_on_its_two_sides,_at_the_relaxations'_settings_eV": [0.65, 0.02]}}, "cell 3": {"search": "The potential tried 71 windows and relaxed 9 hops among 30 sites, in 12,400 force calls. The path repeats after 13.2 Å. DFT was run at 1 of its 4 tops, and at 0 of rival paths.", "highest_top": {"energy_above_the_free_gas_eV": {"r²SCAN+rVV10": 3.79, "rev-vdW-DF2": 3.34, "PBE0-D3(BJ)": 3.5, "r²SCAN": 4.04}, "r²SCAN+rVV10": {"it_is": "a converged saddle", "zero-point_energy_above_the_free_gas's_eV": 0.04, "gas's_wavenumbers_per_cm": [160, 230, 280, 300, 2150], "gas's_bonds_Å": [1.138], "nearest_contacts_Å": "N···H 2.22, N···Si 2.60, N···Si 2.62, N···Si 2.70, N···Si 2.70, N···Si 2.74", "gas's_Bader_charge": -0.38, "from_its_centre_to_the_untouched_film's_nearest_atom_Å": 1.91, "film's_largest_move_Å": "H 1.98", "film's_strain_energy_eV": 2.11, "film's_bonds_changed": {"broken": {"Si–H": 1, "Si–Si": 1}, "made": {"Si–H": 1}}, "gas's_atoms_from_its_centre_Å": "N 0.12 -0.56 0.02; N -0.12 0.56 -0.02", "film's_atoms_within_4_Å_of_that_centre": "H 1.37 1.11 -1.57; Si 2.65 0.03 0.23; Si 1.37 0.15 2.30; Si -1.40 -1.49 -1.91; Si -2.60 0.50 -1.07; Si -0.70 1.47 2.51; Si -2.64 0.97 1.28; Si 0.98 -1.91 -2.41; Si 1.42 0.42 -2.90; Si -1.50 2.34 -2.06; H -1.32 -0.65 -3.16; Si 0.62 -1.94 3.32"}}, "barrier_to_diffusion_eV": {"r²SCAN+rVV10": 4.05, "rev-vdW-DF2": 3.61, "PBE0-D3(BJ)": 3.77, "r²SCAN": 4.05}, "the_step_across_that_top_in_r²SCAN+rVV10": {"gas's_move_Å": 7.1, "film's_largest_move_Å": 1.9, "smallest_ring_found_that_the_gas_passes_through": "Si₁₁", "top_above_the_minima_on_its_two_sides,_at_the_relaxations'_settings_eV": [4.01, 0.9]}}, "cell 4": {"search": "The potential tried 71 windows and relaxed 12 hops among 22 sites, in 13,778 force calls. The path repeats after 13.6 Å. DFT was run at 1 of its 3 tops, and at 0 of rival paths.", "highest_top": {"energy_above_the_free_gas_eV": {"r²SCAN+rVV10": 1.74, "rev-vdW-DF2": 1.67, "PBE0-D3(BJ)": 1.6, "r²SCAN": 2.0}, "r²SCAN+rVV10": {"it_is": "a converged saddle", "zero-point_energy_above_the_free_gas's_eV": 0.04, "gas's_wavenumbers_per_cm": [140, 180, 190, 270, 2440], "gas's_bonds_Å": [1.115], "nearest_contacts_Å": "N···H 2.07, N···H 2.13, N···H 2.33, N···H 2.57, N···H 2.86, N···Si 2.98", "gas's_Bader_charge": -0.1, "from_its_centre_to_the_untouched_film's_nearest_atom_Å": 1.34, "film's_largest_move_Å": "H 0.88", "film's_strain_energy_eV": 0.94, "film's_bonds_changed": "none", "gas's_atoms_from_its_centre_Å": "N -0.50 0.01 -0.26; N 0.50 -0.01 0.26", "film's_atoms_within_4_Å_of_that_centre": "H 1.50 -0.76 -1.39; H -1.20 -1.32 1.25; H 0.34 1.95 -1.23; H 0.78 -2.52 -0.17; Si -1.15 -0.78 2.62; Si -0.14 3.00 -0.29; Si 1.74 -0.06 -2.66; Si 0.69 2.63 1.94; H -2.59 0.47 -2.15; Si -1.26 1.58 2.82; Si 0.25 -3.76 -0.82"}}, "barrier_to_diffusion_eV": {"r²SCAN+rVV10": 1.58, "rev-vdW-DF2": 1.51, "PBE0-D3(BJ)": 1.5, "r²SCAN": 1.58}, "the_step_across_that_top_in_r²SCAN+rVV10": {"gas's_move_Å": 5.8, "film's_largest_move_Å": 0.3, "smallest_ring_found_that_the_gas_passes_through": "Si₁₄", "larger_ring_found_around_the_gas_at_the_top": "Si₁₆", "top_above_the_minima_on_its_two_sides,_at_the_relaxations'_settings_eV": [1.58, 1.41]}}}, "notes_on_the_results": {"doubts": ["The gas broke up or bonded to the film in 99 of the learned potential's 906 relaxations to a site. Those runs are left out. Many starts force it into tight places, so that share isn't a likelihood. Such a reaction could hold it more tightly, or carry it through in another form. A path also has to go round any hop in which it reacts, which can make the barrier far higher.", "There is no value in cells 1 and 5. The learned potential found no endless path on which the gas that it was shown stays whole, so DFT had none to try.", "A cell with no path may be one of the higher ones, which would leave the medians too low.", "At cell 2's highest top, the gas has taken 0.3 of an electron, so it's partly an ion, which semilocal functionals tend to favour.", "At cell 3's highest top, the gas has taken 0.4 of an electron, so it's partly an ion, which semilocal functionals tend to favour."]}, "run_times": ["r²SCAN+rVV10 relaxation and vibrations of the free gas, in VASP (2 atoms): 443 s on 16 vCPUs (Intel Xeon).", "single points in r²SCAN+rVV10, then rev-vdW-DF2, then r²SCAN, then PBE0-D3(BJ), in VASP, 14 runs (2 to 122 atoms): 156 to 3,192 s each on 16 vCPUs (AMD EPYC, Intel Xeon).", "r²SCAN+rVV10 relaxation of the film alone, in VASP, 7 runs (120 atoms): 241 to 850 s each on 16 vCPUs (AMD EPYC, Intel Xeon).", "the search for sites and paths with the learned potential PET-MAD-S 1.6, 5 runs (122 atoms): 1,180 to 3,585 s each on 16 vCPUs (AMD EPYC).", "r²SCAN+rVV10 relaxation of the gas at a site, in VASP, 11 runs (122 atoms): 318 to 1,307 s each on 16 vCPUs (AMD EPYC, Intel Xeon).", "single points in r²SCAN+rVV10, in VASP, 8 runs (120 atoms): 313 to 566 s each on 16 vCPUs (AMD EPYC, Intel Xeon).", "r²SCAN+rVV10 vibrations of the gas in the held film, in VASP, 8 runs (122 atoms): 1,377 to 2,608 s each on 16 vCPUs (AMD EPYC, Intel Xeon).", "r²SCAN+rVV10 search for the saddle at a top, in VASP, 5 runs (122 atoms): 617 to 1,700 s each on 16 vCPUs (AMD EPYC, Intel Xeon).", "r²SCAN+rVV10 relaxations from both sides of the highest top, in VASP, 3 runs (122 atoms): 1,635 to 6,199 s each on 16 vCPUs (AMD EPYC)."]}